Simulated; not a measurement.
{"formula": "Cs2ZrF6", "space_group": "P-3m1", "property": "infrared spectrum", "method": {"name": "r²SCAN, from the harmonic vibrations at Γ and the Born charges", "program": "dft", "known_error": "In our tests of r²SCAN on 200 measured infrared and Raman lines of 41 crystals, half of the frequencies were within 1.6% and nine in ten within 7%, soft ones worst, but no intensity was compared with a measurement."}, "notes": ["By symmetry, the optical modes are 3A1g + 4Eg, seen in Raman spectra alone; 3A2u + 4Eu, seen in infrared spectra alone; and A1u + A2g, seen in neither.", "Only a few kinds of bond are examined in naming a mode's motion, so it may also stretch others.", "The lines are at their harmonic, transverse frequencies. Stability away from Γ wasn't calculated. Intensities are areas, averaged over directions and for a mole of the formula as it's written. A relative one has the largest as 100, and is null where symmetry forbids the line. Brackets give the direction of the field that is absorbed. Only the main shares of the kinetic energy are given.", "The remaining notes are on the crystal's structure and ground state.", "The gap of a halide in r²SCAN is typically 25 to 35% too narrow, by our tests."], "caution": "The crystal's structure or ground state is in some doubt; see the notes after the results.", "values": {"infrared_active_lines": 7, "strongest_line_cm-1": 491, "its_intensity_km_per_mol": 1169, "total_intensity_km_per_mol": 2268, "highest_polar_longitudinal_frequency_cm-1": 567, "lines": [{"frequency_cm-1": 57, "symmetry": "A1g", "relative_intensity": null, "raman_active": true, "kinetic_energy": "Cs 100%"}, {"frequency_cm-1": 67, "symmetry": "Eg", "relative_intensity": null, "raman_active": true, "kinetic_energy": "Cs 74%, F 26%"}, {"frequency_cm-1": 70, "symmetry": "A2g", "relative_intensity": null, "raman_active": false, "kinetic_energy": "F 100%", "motion": "turns ZrF₆ groups"}, {"frequency_cm-1": 72, "symmetry": "A2u (∥ c)", "relative_intensity": 6, "raman_active": false, "kinetic_energy": "Cs 44%, F 33%, Zr 23%", "motion": "shifts ZrF₆ groups"}, {"frequency_cm-1": 77, "symmetry": "Eg", "relative_intensity": null, "raman_active": true, "kinetic_energy": "F 74%, Cs 26%", "motion": "turns ZrF₆ groups"}, {"frequency_cm-1": 84, "symmetry": "Eu (⊥ c)", "relative_intensity": 16, "raman_active": false, "kinetic_energy": "Cs 43%, F 38%, Zr 19%", "motion": "shifts ZrF₆ groups"}, {"frequency_cm-1": 132, "symmetry": "Eu (⊥ c)", "relative_intensity": 0, "raman_active": false, "kinetic_energy": "F 100%", "motion": "bends ZrF₆ groups"}, {"frequency_cm-1": 150, "symmetry": "A1u", "relative_intensity": null, "raman_active": false, "kinetic_energy": "F 100%", "motion": "bends ZrF₆ groups"}, {"frequency_cm-1": 168, "symmetry": "A2u (∥ c)", "relative_intensity": 10, "raman_active": false, "kinetic_energy": "F 68%, Zr 32%", "motion": "bends ZrF₆ groups"}, {"frequency_cm-1": 212, "symmetry": "Eu (⊥ c)", "relative_intensity": 18, "raman_active": false, "kinetic_energy": "F 68%, Zr 32%", "motion": "bends ZrF₆ groups"}, {"frequency_cm-1": 224, "symmetry": "Eg", "relative_intensity": null, "raman_active": true, "kinetic_energy": "F 100%", "motion": "bends ZrF₆ groups"}, {"frequency_cm-1": 236, "symmetry": "A1g", "relative_intensity": null, "raman_active": true, "kinetic_energy": "F 100%", "motion": "bends ZrF₆ groups"}, {"frequency_cm-1": 455, "symmetry": "Eg", "relative_intensity": null, "raman_active": true, "kinetic_energy": "F 100%", "motion": "stretches Zr–F antisymmetrically"}, {"frequency_cm-1": 478, "symmetry": "A2u (∥ c)", "relative_intensity": 44, "raman_active": false, "kinetic_energy": "F 75%, Zr 25%", "motion": "stretches Zr–F antisymmetrically"}, {"frequency_cm-1": 491, "symmetry": "Eu (⊥ c)", "relative_intensity": 100, "raman_active": false, "kinetic_energy": "F 70%, Zr 30%", "motion": "stretches Zr–F antisymmetrically"}, {"frequency_cm-1": 569, "symmetry": "A1g", "relative_intensity": null, "raman_active": true, "kinetic_energy": "F 100%", "motion": "stretches Zr–F symmetrically"}]}, "structure": {"cell": {"a": 6.4, "c": 4.977}, "sites": [["Cs", "2d", "1/3", "2/3", 0.3023], ["Zr", "1a", 0, 0, 0], ["F", "6i", 0.1521, 0.8479, 0.7771]], "relaxed_in": "r²SCAN", "starting_structure": "a measured one from the Crystallography Open Database"}, "ground_state": {"method": "r²SCAN", "program": "dft", "energy_above_hull_meV_per_atom": 0, "magnetic_order": "none"}, "notes_on_the_results": {"notes": ["The Born charges, as means over directions and each element's atoms, are 1.36 for Cs, 4.44 for Zr and −1.19 for F. A line's dipole needn't follow from the mean Born charges, since their principal values run from −1.91 to −0.78 for F.", "The remaining notes are on the crystal's structure and ground state.", "Learned potentials relaxed some other structures of this formula and put them higher, and DFT didn't calculate them, so one may still be lower."]}, "run_times": {"this_property": ["r²SCAN DFPT Γ-point phonons, permittivity and Born charges with their ground state (9 atoms, 60 k-points, further k-points of its own for the field's response): 15 s on 16 vCPUs (AMD EPYC)."]}}